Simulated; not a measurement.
{"material": "amorphous Al₅₄Hf₃₂Mg₁₄ oxide", "family": "amorphous high-κ oxides", "design": {"base": "Al", "second": "Hf", "second_percent": 32, "third": "Mg", "third_percent": 14, "fourth": null, "fourth_percent": 0, "nitrogen": 0}, "nominal_atomic_percent": {"Al": 20.85, "Hf": 12.36, "Mg": 5.41, "O": 61.39}, "method": "The learned potential PET-MAD-S 1.6 cooled 6 melts of about 98 atoms (starting temperature 3900 to 4500 K) at 85 to 99 K/ps, with its pressure corrected to DFT's, to 45% of their starting temperature, and then to 300 K in a few ps. r²SCAN+rVV10 then relaxed each glass's atoms and volume at 0 K. Springs kept the hot anions from pairing. So fast a quench leaves more disorder than a real glass has, and the composition may really crystallise or unmix. VASP then calculated the cells in r²SCAN+rVV10 at one k-point, without spin. A cell counts as relaxed if no force is over 0.15 eV/Å. A learned potential proposes how the ions follow a strain or a field, and directions in which it slides are pinned. That can leave one cell's modulus a fifth too high. The moduli are Voigt's averages, an upper bound. Neighbours are counted within 1.32 times the cation's usual distance to its three nearest anions, and their means are over the cations. The mean bond length averages each kind of bond's median. The formation energy is from the elements' crystals and molecules, whose runs had their own cutoff and k-meshes, with no correction. The electrons' responses are plain r²SCAN's. The spectrum is of independent electrons on a finer mesh, with the empty bands raised by HSE06's shift. Tauc's line is fitted where α is 30,000 to 200,000 per cm, and no gap is given where it ends well below the cells' lowest transitions. The index is at 633 nm, from ε∞ in a finite field, with that spectrum's dispersion.", "check_against_measurements": {"summary": "Against measurements on dense films and bulk glasses of oxides and oxynitrides, this method's mean error, and its root-mean-square error in a change, were: density 1% low and 5% (45 cases); Young's modulus 18% low and 21% (29 cases); index 1% high and 3% (34 cases); dielectric constant κ 3% low and 37% (76 cases); Tauc gap 13% low and 23% (31 cases, and 1 with no value). Over amorphous materials of all sorts, they were 1% high and 2% for 50 bond lengths, and 1% high and 13% for 53 coordination numbers. No formation energy or thermal conductivity was compared.", "properties": {"density": {"bar": "met", "least_change_taken_as_resolved": "12%"}, "Young's modulus": {"bar": "missed, with an error in a change of 21% (23% among films), against a bar of 11% and 64% for predicting no change", "least_change_taken_as_resolved": "26%"}, "refractive index": {"bar": "missed, with an error in a change of 4.1% among films, against a bar of 3.5% and 19% for predicting no change", "least_change_taken_as_resolved": "7%"}, "dielectric constant κ": {"bar": "missed, with an error in a change of 37% (45% among films), against a bar of 15% and 90% for predicting no change", "least_change_taken_as_resolved": "57%"}, "Tauc gap": {"bar": "missed, with an error in a change of 23%, against a bar of 9% and 39% for predicting no change", "least_change_taken_as_resolved": "26%"}, "mean bond length": {"bar": "missed, with an error in a change of 2.7% among films, against a bar of 2% and 22% for predicting no change", "least_change_taken_as_resolved": "4%"}, "mean coordination number": {"bar": "missed, with an error in a change of 13% (15% among films), against a bar of 10% and 69% for predicting no change", "least_change_taken_as_resolved": "17%"}}}, "density_g_per_cm3": {"mean": 5.595, "standard_error": 0.078, "cells": 6}, "youngs_modulus_gpa": {"mean": 142.338, "standard_error": 8.026, "cells": 6}, "refractive_index": {"mean": 1.83, "standard_error": 0.01, "cells": 4}, "static_dielectric_constant": {"mean": 12.387, "standard_error": 0.265, "cells": 4}, "tauc_gap_ev": {"mean": 5.756, "standard_error": 0.006, "cells": 4}, "mean_coordination": {"mean": 5.164, "standard_error": 0.064, "cells": 6}, "mean_bond_length_angstrom": {"mean": 1.952, "standard_error": 0.006, "cells": 6}, "formation_energy_ev_per_atom": {"mean": -3.366, "standard_error": 0.005, "cells": 6}, "reuss_lower_bound_on_youngs_modulus_gpa": 125.067, "neighbours": {"Al": {"O": {"number": 4.492, "median_distance_angstrom": 1.8}}, "Hf": {"O": {"number": 6.347, "median_distance_angstrom": 2.107}}, "Mg": {"O": {"number": 5.062, "median_distance_angstrom": 2.031}}, "O": {"Al": {"number": 1.526, "median_distance_angstrom": 1.8}, "Hf": {"number": 1.273, "median_distance_angstrom": 2.107}, "Mg": {"number": 0.451, "median_distance_angstrom": 2.031}}}, "spectrum": {"note": "Near and below the gap it includes the defect states that so fast a quench leaves.", "photon_energy_ev": [4.8, 5.3, 5.8, 6.3, 6.8, 7.3, 7.8, 8.3, 8.8], "epsilon_2": [0.0, 0.004, 0.047, 0.23, 0.712, 1.47, 2.364, 2.893, 3.146]}, "notes_on_the_results": {"remarks": ["HSE06's highest filled and lowest empty levels at Γ, which may be a defect's, lie 5.37, 5.49, 5.29, 5.51 eV apart in the cells. It puts the six levels on each side of the gap 1.16 eV further apart, on average, than r²SCAN does.", "Tauc's line is fitted to the cells' mean r²SCAN spectrum of independent electrons, raised by that much, where α is 30,000 to 200,000 cm⁻¹. α first reaches 10,000 cm⁻¹ at 5.90 eV and 100,000 cm⁻¹ at 6.75 eV.", "The cells' own indices are 1.844, 1.800, 1.845, 1.832, and those cells' mean density is 5.611 g/cm³."]}, "run_times": ["melt and quench on the learned potential PET-MAD-S 1.6 (with VASP's single points, to correct its pressure), 6 runs (96 to 101 atoms): 4,466 to 6,613 s each on 4 vCPUs (AMD EPYC, Intel Xeon).", "r²SCAN+rVV10 relaxation in VASP, 6 runs (96 to 101 atoms): 215 to 452 s each on 16 vCPUs (AMD EPYC, Intel Xeon).", "r²SCAN response to a field in VASP, 4 runs (96 to 101 atoms): 605 to 1,714 s each on 16 vCPUs (AMD EPYC, Intel Xeon).", "r²SCAN+rVV10 force constants in VASP, 4 runs (96 to 101 atoms): 417 to 769 s each on 16 vCPUs (AMD EPYC).", "r²SCAN+rVV10 elastic constants in VASP, 6 runs (96 to 101 atoms): 660 to 1,161 s each on 16 vCPUs (AMD EPYC).", "HSE06 levels in VASP, 4 runs (96 to 101 atoms): 131 to 203 s each on 16 vCPUs (AMD EPYC).", "r²SCAN optical spectrum in VASP, 4 runs (96 to 101 atoms): 441 to 584 s each on 16 vCPUs (AMD EPYC, Intel Xeon)."]}